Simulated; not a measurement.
{"formula": "RuSb", "space_group": "Pnma", "property": "plasma frequency and Fermi velocity", "method": {"name": "r²SCAN", "program": "The DFT code and BoltzTraP2 26.3.1", "known_error": "In our tests on 28 metals, its plasma frequencies missed the measured ones by 13% in the median and were mostly too high, most of all in the magnets Fe and FeSn, at 1.7 and 2.6 times the measured."}, "notes": ["BoltzTraP2 interpolated the bands from 594 irreducible k-points. The sums over the Fermi surface are at 300 K, without spin–orbit coupling. The plasma frequency is Drude's, unscreened. All electrons are taken to have one mean free path λ, which isn't calculated. Correlations that make electrons heavier are left out."], "values": {"plasma_frequency_eV": 3.76, "rms_fermi_velocity_1e5_m_per_s": 3.26, "resistivity_times_mean_free_path_1e-16_ohm_m2": 12.5, "lowest_plasma_frequency_eV": 3.09, "highest_plasma_frequency_eV": 4.55, "resistivity_times_mean_free_path_along_best_axis_1e-16_ohm_m2": 9.16, "resistivity_times_mean_free_path_along_worst_axis_1e-16_ohm_m2": 16.0}, "structure": {"cell": {"a": 5.885, "b": 3.807, "c": 6.607}, "sites": [["Ru", "4c", 0.0049, 0.25, 0.2077], ["Sb", "4c", 0.2008, 0.25, 0.5818]], "relaxed_in": "r²SCAN", "starting_structure": "a measured one from the Crystallography Open Database"}, "ground_state": {"method": "r²SCAN", "program": "dft", "energy_above_hull_meV_per_atom": 65, "magnetic_order": "none"}, "notes_on_the_results": {"notes": ["The plasma frequency is 4.55 eV along b, 3.49 along c and 3.09 along a, with a root mean square of 3.76.", "The resistivity times λ is 9.16 × 10⁻¹⁶ Ω m² along b, 14.8 along c and 16.0 along a, with a harmonic mean of 12.5."]}, "run_times": {"this_property": ["r²SCAN single point with band energies (8 atoms, 300 k-points, bands at 100 k-points): 25 s on 4 vCPUs (AMD EPYC).", "r²SCAN single point with band energies, 4 runs (8 atoms, 300 k-points): from 8 s (bands at 236 k-points) to 34 s (bands at 594 k-points) on 16 vCPUs, summing to 72 s.", "BoltzTraP2, band interpolation and Boltzmann transport, 3 runs (8 atoms, 6 bands): from 4 s (100 irreducible k-points) to 5 s (594 irreducible k-points) on 4 vCPUs (Intel Xeon), summing to 13 s.", "Together these used 22 vCPU-minutes."]}}